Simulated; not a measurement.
{"material": "ZrO2 with Sr on 6.25% of the cation sites and compensating vacancies on 3.12% of the O sites, with the dopants filling adjacent cation planes in turn, normal to the polar phase's b axis, stress-free", "series": ["ZrO2 with 2 Sr on cation sites and 2 anion vacancies, in a cell of 32 formula units, stress-free: the dopants' arrangement changes"], "method": "Plane-wave PAW DFT in our DFT code, with static nuclei, in a neutral periodic cell of 32 formula units, Zr30Sr2O62. Structures were searched with the learned potential PET-MAD, which also proposed the steps, and relaxed on r²SCAN+rVV10's forces at the k-point (¼, ¼, ¼). Values in r²SCAN, PBEsol and LDA are each relaxed again in that functional, on its own lattice, and HSE06's are single points on the r²SCAN+rVV10 structures. Energies, gaps and charges are taken on four k-points that include Γ, after a search for lower electronic states, which also tries spin in the main method, and in the others if the gap is narrow. A gap is between the last filled and the first empty level there, a defect's included. The smooth cutoff is centred at 570 eV, or 510 eV in HSE06. The cell's edges are free and its angles held, but for the monoclinic phase's own. The polar phase's long axis is a, its polar and spacer layers alternate along b, and its polar axis is c. Space groups are those of the pure oxides. Each phase was tested for a plateau by relaxing its atoms further, towards 0.001 eV/Å, and then its cell if they moved, and any fall of over 0.5 meV per formula unit was kept. Coordinations are Hoppe's effective ones, with their weighted bond lengths. PET-MAD tried each compensating vacancy or guest anion on each site in turn, separately in each stress-free phase. With several such vacancies that reaches only a few of their arrangements, so a phase's lowest one may lie several to tens of meV per formula unit under the one that is given. The search for the tetragonal phase leans against forms in which Hf and Zr lose their eighth bond, and of two searches for a sevenfold phase, one that keeps it whole is preferred to one that half collapses. Two cells' levels are lined up by the mean electrostatic potential at their O atoms. There is no vibrational, surface or interface energy.", "known_errors": ["The checks against measurements give mean differences, for r²SCAN+rVV10 unless another method is named. Our marks were set beforehand. A value's is in brackets, and changes between compositions or stresses have to be within 50% of their size, with 80% going the right way.", "The polar phase's lattice constants, against measured ones of HfO2 with Ce, Y or Zr and of ZrO2: 0.6% off on 16 values (mark 1%). This met our marks.", "The HSE06 gap, against a film of Hf0.5Zr0.5O2: 6% too high on 1 value (mark 10%). This met our marks.", "The tetragonal phase's energy over the monoclinic's at 0 K, against the heats of that change in hot HfO2 and ZrO2: 28% too high on 2 values (mark 30%); the change is 98% off. This missed our marks.", "Whether the dopants with which one lab found a high remanent polarisation (Y, La, Sr, Ba, Nd, Sm and Er) favour polar over monoclinic HfO2, at 6.25%, more than those with a low one (Al, Ga, In, Mg, Co and Ni): 42 of 42 pairs go the right way. This met our marks. The order within either group wasn't tested.", "Which way HfO2's phases move with more Y, Sr, Ba, Mg or Ce, against experiment: 5 of 6 go the right way. This met our marks. The wrong one is Mg's.", "Other dopants weren't checked, nor the effects of vacancies or strain.", "VASP's r²SCAN+rVV10 differs by 6% on 23 energies (of 36 meV per formula unit on average).", "In undoped crystals, on 33 energies (of 47 meV per formula unit on average), the differences from the RPA are 6% for r²SCAN+rVV10, 33% for r²SCAN, 13% for PBEsol, 35% for LDA and 50% for HSE06.", "A doped cell's stress-free phases are searched twice, the second time harder. So a lower form may remain.", "Another quasi-random arrangement of the dopants changed 84 energies between phases by 24% on average, and 28 meV per formula unit at most."], "energy_over_the_polar_phase_meV_per_formula_unit": {"monoclinic (P2₁/c)": {"r²SCAN+rVV10": -7.9, "r²SCAN": -21.8, "PBEsol": -25.5, "LDA": -13.3, "HSE06": -32.0, "methods_agree_on_the_sign": "yes"}, "antipolar orthorhombic (Pbca)": {"r²SCAN+rVV10": -14.1, "r²SCAN": -12.8, "PBEsol": -11.5, "LDA": -11.5, "HSE06": -12.4, "methods_agree_on_the_sign": "yes"}, "tetragonal (P4₂/nmc)": {"r²SCAN+rVV10": -19.6, "r²SCAN": -14.2, "PBEsol": -20.9, "LDA": -38.0, "HSE06": -16.6, "methods_agree_on_the_sign": "yes"}}, "lowest_of_these": {"r²SCAN+rVV10": "tetragonal", "r²SCAN": "monoclinic", "PBEsol": "monoclinic", "LDA": "tetragonal", "HSE06": "monoclinic"}, "changes": {"from": "ZrO2 with Sr on 6.25% of the cation sites and compensating vacancies on 3.12% of the O sites, stress-free", "the polar phase's own energy, in meV per formula unit": {"r²SCAN+rVV10": -0.1, "r²SCAN": 0.1, "PBEsol": 1.0, "LDA": 1.4, "HSE06": 1.0, "methods_agree_on_the_sign": "too close to tell"}, "the monoclinic (P2₁/c) phase's energy over the polar phase's, in meV per formula unit": {"r²SCAN+rVV10": -9.5, "r²SCAN": -7.4, "PBEsol": -8.3, "LDA": -9.5, "HSE06": -2.9, "methods_agree_on_the_sign": "yes"}, "the antipolar orthorhombic (Pbca) phase's energy over the polar phase's, in meV per formula unit": {"r²SCAN+rVV10": 7.9, "r²SCAN": 7.1, "PBEsol": 8.0, "HSE06": 6.7, "methods_agree_on_the_sign": "yes among these, but there is no value in LDA", "note": "The other case's record lists a doubt on this."}, "the tetragonal (P4₂/nmc) phase's energy over the polar phase's, in meV per formula unit": {"r²SCAN+rVV10": -6.0, "r²SCAN": -6.5, "PBEsol": -6.6, "LDA": -3.9, "HSE06": -8.2, "methods_agree_on_the_sign": "yes"}, "the polar phase's gap, in eV": {"r²SCAN+rVV10": -0.08, "r²SCAN": -0.06, "PBEsol": -0.06, "LDA": -0.07, "HSE06": -0.09, "methods_agree_on_the_sign": "yes"}, "the polar phase's last filled and first empty levels, in eV": {"HSE06": [0.19, 0.11]}}, "phases": {"polar orthorhombic (Pca2₁)": {"search": "PET-MAD relaxed 187 starts, of which 175 kept this phase, and r²SCAN+rVV10 refined 10.", "r²SCAN+rVV10": {"a_b_c_A": [5.291, 5.068, 5.131], "volume_per_cation_site_A3": 34.4, "by_element": {"Sr": {"coordination": 6.9, "bond_A": 2.486, "bader_charge_e": 1.59}, "Zr": {"coordination": 6.4, "bond_A": 2.137, "bader_charge_e": 2.68}, "O": {"coordination": 3.2, "bond_A": 2.139, "bader_charge_e": -1.35}}, "mean_anion_shifts_from_fluorite_A": {"tetragonal_along_a": 0.356, "polar_along_c": 0.273, "antipolar_along_c": 0.274}, "rms_shift_from_the_pure_phase_A": 0.18}, "r²SCAN": {"a_b_c_A": [5.309, 5.08, 5.146]}, "PBEsol": {"a_b_c_A": [5.277, 5.058, 5.119]}, "LDA": {"a_b_c_A": [5.23, 5.022, 5.078]}, "gap_eV": {"r²SCAN+rVV10": 3.86, "r²SCAN": 3.93, "PBEsol": 3.43, "LDA": 3.39, "HSE06": 4.95}, "lowest_sites_found": [{"what": "anion vacancy", "bonded_sites": ["Sr", "Zr", "Zr"], "nearest_dopant_A": 2.0, "nearest_vacancy_A": 5.1}, {"what": "anion vacancy", "bonded_sites": ["Sr", "Zr", "Zr"], "nearest_dopant_A": 2.0, "nearest_vacancy_A": 5.1}]}, "monoclinic (P2₁/c)": {"search": "PET-MAD relaxed 171 starts, of which 171 kept this phase, and r²SCAN+rVV10 refined 14.", "r²SCAN+rVV10": {"a_b_c_A": [5.306, 5.129, 5.261], "angles_deg": [90.0, 90.0, 98.6], "volume_per_cation_site_A3": 35.39, "by_element": {"Sr": {"coordination": 5.9, "bond_A": 2.43, "bader_charge_e": 1.59}, "Zr": {"coordination": 6.5, "bond_A": 2.136, "bader_charge_e": 2.67}, "O": {"coordination": 3.3, "bond_A": 2.141, "bader_charge_e": -1.34}}}, "r²SCAN": {"a_b_c_A": [5.345, 5.161, 5.256], "angles_deg": [90.0, 90.0, 98.9]}, "PBEsol": {"a_b_c_A": [5.312, 5.135, 5.24], "angles_deg": [90.0, 90.0, 99.1]}, "LDA": {"a_b_c_A": [5.256, 5.086, 5.21], "angles_deg": [90.0, 90.0, 98.9]}, "gap_eV": {"r²SCAN+rVV10": 3.99, "r²SCAN": 4.07, "PBEsol": 3.55, "LDA": 3.49, "HSE06": 5.07}, "last_filled_and_first_empty_levels'_shifts_from_the_polar_phase_eV": {"HSE06": [-0.18, -0.07]}, "lowest_sites_found": [{"what": "anion vacancy", "bonded_sites": ["Sr", "Zr", "Zr"], "nearest_dopant_A": 2.1, "nearest_vacancy_A": 5.3}, {"what": "anion vacancy", "bonded_sites": ["Sr", "Zr", "Zr"], "nearest_dopant_A": 2.1, "nearest_vacancy_A": 5.3}]}, "antipolar orthorhombic (Pbca)": {"search": "PET-MAD relaxed 171 starts, of which 169 kept this phase, and r²SCAN+rVV10 refined 3.", "r²SCAN+rVV10": {"a_b_c_A": [5.289, 5.047, 5.142], "volume_per_cation_site_A3": 34.31, "by_element": {"Sr": {"coordination": 6.9, "bond_A": 2.499, "bader_charge_e": 1.6}, "Zr": {"coordination": 6.5, "bond_A": 2.137, "bader_charge_e": 2.68}, "O": {"coordination": 3.3, "bond_A": 2.14, "bader_charge_e": -1.35}}}, "r²SCAN": {"a_b_c_A": [5.302, 5.061, 5.155]}, "PBEsol": {"a_b_c_A": [5.276, 5.037, 5.129]}, "LDA": {"a_b_c_A": [5.229, 4.999, 5.085]}, "gap_eV": {"r²SCAN+rVV10": 4.04, "r²SCAN": 4.05, "PBEsol": 3.55, "LDA": 3.52, "HSE06": 5.15}, "last_filled_and_first_empty_levels'_shifts_from_the_polar_phase_eV": {"HSE06": [-0.01, 0.19]}, "lowest_sites_found": [{"what": "anion vacancy", "bonded_sites": ["Sr", "Zr", "Zr"], "nearest_dopant_A": 2.0, "nearest_vacancy_A": 5.1}, {"what": "anion vacancy", "bonded_sites": ["Sr", "Zr", "Zr"], "nearest_dopant_A": 2.0, "nearest_vacancy_A": 5.1}]}, "tetragonal (P4₂/nmc)": {"search": "PET-MAD relaxed 203 starts, of which 185 kept this phase, and r²SCAN+rVV10 refined 17.", "r²SCAN+rVV10": {"a_b_c_A": [5.151, 5.137, 5.131], "volume_per_cation_site_A3": 33.94, "by_element": {"Sr": {"coordination": 7.4, "bond_A": 2.487, "bader_charge_e": 1.6}, "Zr": {"coordination": 6.7, "bond_A": 2.153, "bader_charge_e": 2.69}, "O": {"coordination": 3.4, "bond_A": 2.16, "bader_charge_e": -1.35}}, "rms_shift_from_the_pure_phase_A": 0.31, "share_of_Hf_and_Zr_with_eight_bonds_of_those_that_vacancies_allow": 0.8}, "r²SCAN": {"a_b_c_A": [5.166, 5.152, 5.142]}, "PBEsol": {"a_b_c_A": [5.135, 5.122, 5.119]}, "LDA": {"a_b_c_A": [5.088, 5.078, 5.077]}, "gap_eV": {"r²SCAN+rVV10": 4.15, "r²SCAN": 4.17, "PBEsol": 3.65, "LDA": 3.66, "HSE06": 5.27}, "last_filled_and_first_empty_levels'_shifts_from_the_polar_phase_eV": {"HSE06": [-0.04, 0.28]}, "lowest_sites_found": [{"what": "anion vacancy", "bonded_sites": ["Sr", "Zr", "Zr", "Zr"], "nearest_dopant_A": 2.4, "nearest_vacancy_A": 4.0}, {"what": "anion vacancy", "bonded_sites": ["Sr", "Zr", "Zr", "Zr"], "nearest_dopant_A": 2.4, "nearest_vacancy_A": 4.0}]}, "non-polar orthorhombic (Pbcn)": {"search": "PET-MAD relaxed 387 starts, of which 0 kept this phase, and r²SCAN+rVV10 refined 2.", "not_found": "In r²SCAN+rVV10 it relaxed to a structure nearer to the tetragonal phase. It ended 0.39 Å rms from the pure tetragonal phase, with 6 atoms over 0.7 Å from its sites, and 16% of the way to the polar phase. That end lies at +38.4 meV per formula unit from the polar phase."}}, "r²SCAN+rVV10_structure_of_the_polar_phase": {"cell_A": [[10.582, 0.0, 0.0], [0.0, 10.137, 0.0], [0.0, 0.0, 10.263]], "fractional_positions": {"Sr": "0.0032 0.9889 0.9962; 0.0032 0.9889 0.4962", "Zr": "0.9881 0.2423 0.2472; 0.9881 0.2423 0.7472; 0.0201 0.5097 0.0000; 0.0201 0.5096 0.5000; 0.9903 0.7319 0.2377; 0.9903 0.7319 0.7377; 0.2326 0.0130 0.2564; 0.2326 0.0130 0.7564; 0.2610 0.2383 0.9999; 0.2610 0.2383 0.4999; 0.2382 0.5099 0.2522; 0.2382 0.5099 0.7521; 0.2753 0.7474 0.0022; 0.2753 0.7474 0.5023; 0.5166 0.0157 0.9995; 0.5167 0.0157 0.4995; 0.4839 0.2430 0.2492; 0.4839 0.2430 0.7492; 0.5114 0.5048 0.0029; 0.5114 0.5048 0.5030; 0.4868 0.7450 0.2520; 0.4869 0.7450 0.7520; 0.7414 0.0178 0.2404; 0.7414 0.0178 0.7404; 0.7679 0.2463 0.9986; 0.7680 0.2463 0.4986; 0.7364 0.5067 0.2555; 0.7364 0.5067 0.7555; 0.7465 0.7394 0.0103; 0.7465 0.7394 0.5102", "O": "0.1367 0.1455 0.1289; 0.1251 0.1619 0.3718; 0.1367 0.1455 0.6289; 0.1251 0.1619 0.8718; 0.0701 0.4173 0.1776; 0.1875 0.4172 0.4325; 0.0701 0.4173 0.6776; 0.1875 0.4172 0.9325; 0.1365 0.6531 0.1247; 0.1130 0.6516 0.3777; 0.1365 0.6531 0.6247; 0.1130 0.6516 0.8777; 0.0604 0.9120 0.2396; 0.2090 0.9137 0.4425; 0.0604 0.9120 0.7396; 0.2090 0.9138 0.9425; 0.3872 0.1084 0.1236; 0.3694 0.1077 0.3746; 0.3872 0.1084 0.6236; 0.3694 0.1077 0.8746; 0.3195 0.3457 0.1802; 0.4337 0.3409 0.4292; 0.3195 0.3457 0.6802; 0.4337 0.3409 0.9292; 0.3871 0.6081 0.1287; 0.3663 0.6102 0.3766; 0.3871 0.6081 0.6287; 0.3664 0.6102 0.8766; 0.3233 0.8448 0.1849; 0.4515 0.8416 0.4311; 0.3233 0.8447 0.6849; 0.4516 0.8416 0.9311; 0.6325 0.1487 0.1208; 0.6155 0.1406 0.3709; 0.6325 0.1487 0.6208; 0.6155 0.1406 0.8709; 0.5706 0.4096 0.1815; 0.6828 0.4139 0.4300; 0.5706 0.4096 0.6815; 0.6828 0.4139 0.9299; 0.6325 0.6413 0.1354; 0.6104 0.6415 0.3821; 0.6325 0.6413 0.6354; 0.6104 0.6415 0.8821; 0.5823 0.9032 0.1661; 0.7139 0.9084 0.4149; 0.5824 0.9032 0.6662; 0.7140 0.9084 0.9149; 0.8764 0.1219 0.1254; 0.8602 0.1263 0.3655; 0.8764 0.1219 0.6254; 0.8602 0.1263 0.8655; 0.8208 0.3531 0.1717; 0.9288 0.3607 0.4168; 0.8208 0.3531 0.6717; 0.9288 0.3607 0.9168; 0.8804 0.6060 0.1183; 0.8643 0.6467 0.3730; 0.8804 0.6060 0.6183; 0.8644 0.6467 0.8730; 0.8374 0.8525 0.1533; 0.8375 0.8525 0.6533"}}, "run_times": ["one phase's search with PET-MAD, and its r²SCAN+rVV10 relaxations in our DFT code, 10 runs (94 atoms): 499 to 4,598 s each on 8 vCPUs (AMD EPYC, AMD EPYC 9755, Intel Xeon).", "tighter r²SCAN+rVV10 relaxations of the phases in our DFT code, 4 runs (94 atoms): 63 to 276 s each on 8 vCPUs (AMD EPYC, Intel Xeon).", "r²SCAN+rVV10 single points in our DFT code, with a search for lower electronic states and Bader charges (94 atoms): 3,824 s on 8 vCPUs (Intel Xeon).", "the phases, bands and saddle relaxed again in r²SCAN, in our DFT code, with steps from PET-MAD (94 atoms): 813 s on 8 vCPUs (Intel Xeon).", "tighter r²SCAN relaxations of the phases in our DFT code (94 atoms): 307 s on 8 vCPUs (Intel Xeon).", "r²SCAN single points in our DFT code, with a search for lower electronic states (94 atoms): 1,107 s on 8 vCPUs (Intel Xeon).", "the phases, bands and saddle relaxed again in PBEsol, in our DFT code, with steps from PET-MAD (94 atoms): 433 s on 8 vCPUs (Intel Xeon).", "tighter PBEsol relaxations of the phases in our DFT code (94 atoms): 203 s on 8 vCPUs (Intel Xeon).", "PBEsol single points in our DFT code, with a search for lower electronic states (94 atoms): 248 s on 8 vCPUs (Intel Xeon).", "the phases, bands and saddle relaxed again in LDA, in our DFT code, with steps from PET-MAD (94 atoms): 1,962 s on 8 vCPUs (Intel Xeon).", "tighter LDA relaxations of the phases in our DFT code (94 atoms): 317 s on 8 vCPUs (Intel Xeon).", "LDA single points in our DFT code, with a search for lower electronic states (94 atoms): 82 s on 8 vCPUs (AMD EPYC).", "HSE06 single points in our DFT code, with a search for lower electronic states (94 atoms): 2,374 s on 16 vCPUs (Intel Xeon)."]}